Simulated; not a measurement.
{"formula": "ZrAgAu", "space_group": "Imm2", "property": "plasma frequency and Fermi velocity", "method": {"name": "r²SCAN", "program": "The DFT code and BoltzTraP2 26.3.1", "known_error": "In our tests on 28 metals, its plasma frequencies missed the measured ones by 13% in the median and were mostly too high, most of all in the magnets Fe and FeSn, at 1.7 and 2.6 times the measured."}, "notes": ["BoltzTraP2 interpolated the bands from 598 irreducible k-points. The sums over the Fermi surface are at 300 K, without spin–orbit coupling. The plasma frequency is Drude's, unscreened. All electrons are taken to have one mean free path λ, which isn't calculated. Correlations that make electrons heavier are left out."], "values": {"plasma_frequency_eV": 4.14, "rms_fermi_velocity_1e5_m_per_s": 4.96, "resistivity_times_mean_free_path_1e-16_ohm_m2": 14.8, "lowest_plasma_frequency_eV": 3.15, "highest_plasma_frequency_eV": 5.24, "resistivity_times_mean_free_path_along_best_axis_1e-16_ohm_m2": 9.6, "resistivity_times_mean_free_path_along_worst_axis_1e-16_ohm_m2": 23.9}, "structure": {"cell": {"a": 3.243, "b": 3.913, "c": 8.832}, "sites": [["Zr", "2a", 0, 0, 0], ["Ag", "2a", 0, 0, 0.3275], ["Au", "2a", 0, 0, 0.6651]], "relaxed_in": "r²SCAN", "starting_structure": "a calculated one from the Alexandria database"}, "ground_state": {"method": "r²SCAN", "program": "dft", "energy_above_hull_meV_per_atom": 40, "magnetic_order": "none"}, "notes_on_the_results": {"notes": ["The plasma frequency is 5.24 eV along a, 3.73 along b and 3.15 along c, with a root mean square of 4.14. On their own k-mesh, these sums have 0.50 states per eV and atom at the Fermi level.", "The resistivity times λ is 9.60 × 10⁻¹⁶ Ω m² along a, 17.7 along b and 23.9 along c, with a harmonic mean of 14.8."]}, "run_times": {"this_property": ["r²SCAN single point with band energies, 3 runs (3 atoms, 864 k-points): from 16 s (bands at 210 k-points) to 20 s (bands at 598 k-points) on 4 vCPUs (AMD EPYC), summing to 54 s.", "BoltzTraP2, band interpolation and Boltzmann transport, 2 runs (3 atoms, 3 bands): 9 s (210 irreducible k-points) and 9 s (598 irreducible k-points) on 4 vCPUs (AMD EPYC).", "Together these used 4.8 vCPU-minutes."]}}